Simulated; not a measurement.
{"formula": "GaZrSbO6", "space_group": "P4_2nm", "property": "refractive index and optical absorption", "method": {"name": "r²SCAN by independent particles, moved to HSE06's gap, without excitons, local fields, phonons or spin–orbit coupling", "program": "dft", "known_error": "In our tests on 54 crystals with direct gaps over 1.2 eV, it missed the refractive index measured below the gap by 3% on average, while Abbe numbers were about a quarter too high, and absorption near the edge was often only half the measured."}, "notes": ["If p, d or f levels of Sb form a band edge, spin–orbit coupling mixes them, which can brighten a weak or forbidden transition, though not one that parity forbids, and can shrink the spread between polarisations.", "The remaining notes are on the crystal's structure and ground state.", "The gap in r²SCAN is typically 20 to 30% too narrow, by our tests."], "structure": {"cell": {"a": 4.706, "c": 9.338}, "sites": [["Ga", "2a", 0, 0, 0], ["Zr", "2a", 0, 0, 0.3316], ["Sb", "2a", 0, 0, 0.6668], ["O", "4c", 0.1866, 0.1866, 0.8327], ["O", "4c", 0.1992, 0.1992, 0.5075], ["O", "4c", 0.2007, 0.2007, 0.161]], "relaxed_in": "r²SCAN", "starting_structure": "a calculated one from the Alexandria database"}, "values": {"refractive_index_at_long_wavelengths": 1.98, "electronic_permittivity": 3.92, "refractive_index_at_589_nm": 2.02, "refractive_index_at_589_nm_by_polarisation": {"across c": 1.98, "along c": 2.09}, "birefringence_at_long_wavelengths": 0.104, "birefringence_at_589_nm": 0.108, "abbe_number": 40, "onset_of_direct_absorption_at_1_per_μm_eV": 5.11, "onset_above_band_gap_eV": 0.69, "onset_of_direct_absorption_at_10_per_μm_eV": 5.7, "direct_absorption_at_589_nm_per_μm": 0, "efficiency_of_an_ideal_solar_cell_0.5_μm_thick_by_direct_absorption_percent": 0.0}, "ground_state": {"method": "r²SCAN", "program": "dft", "energy_above_hull_meV_per_atom": 49, "magnetic_order": "none"}, "notes_on_the_results": {"notes": ["Every transition is moved up by 1.09 eV, which makes the least direct gap 4.41 eV, as in HSE06. That is also its band gap.", "The transition across r²SCAN's least direct gap, at Γ, is forbidden or nearly so: its Kane energy 2|p|²/m is under 0.01 eV. The first transition at that point whose mean Kane energy is 1 eV or more lies 0.66 eV higher.", "Direct absorption that is under 1 per μm, but can still matter in a thick piece, begins at the least direct gap of 4.41 eV.", "Some polarisation reaches 1 per μm at 5.09 eV, and at 5.53 eV all of them do, a spread of 0.45 eV. By axis, it is first reached at 5.09 eV across c and 5.53 eV along c.", "Up to 11 eV, the mean ε₂, smoothed, has peaks of 5.0 at 7.5 eV and 4.6 at 10.3 eV.", "The onsets share the error of HSE06's gap. In our tests on crystals other than halides to which it gave 4 to 6 eV, HSE06 missed 14 measured band gaps by 0.4 eV on average, nearly always too narrow, and 28 edges of absorption by as much, either way."]}, "run_times": {"this_property": ["HSE06 single point with band energies (18 atoms, 32 k-points, bands at 2 k-points): 29 s on 16 vCPUs (AMD EPYC).", "r²SCAN single point with independent-particle optics, 2 runs (18 atoms, 72 k-points): 19 s (1 k-point for the optics, 37 empty bands) and 3.9 min (58 empty bands) on 4 vCPUs (AMD EPYC).", "Together these used 24 vCPU-minutes."]}}